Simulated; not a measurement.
{"material": "amorphous SiO₂/largely crystalline HfO₂ with an oxide layer of 50% Ga and 50% Yb", "family": "dipole layers between amorphous silica and largely crystalline hafnia", "design": {"dopant": "Ga", "codopant": "Yb", "share": 50}, "added_cations_1e14_per_cm2": {"Ga": 3.63, "Yb": 3.63}, "method": "Learned potentials made this structure. NEP89 quenched the two films, and PET-MAD relaxed them, and then, with every mass set to 25 u, melted the middle of the stack at 5000 K, held it at 3200 K for 4.5 ps, cooled it to 1400 K in 9 ps and then to 100 K, and relaxed it. r²SCAN in VASP at 420 eV (PAW, Γ point, dipole correction) then relaxed it for up to 12 steps, towards 0.12 eV/Å. Atoms tagged 0 stayed where the potentials put them, and those tagged 2 moved as one body. A threshold shift is the vacuum step of a blank, which is the same stack with a layer of HfO₂, less this stack's. The learned potential is poor for open 4f shells, so it melted Lu in place of Yb, and only the DFT relaxation tells the two apart. There Yb is trivalent, with its 4f electrons held in the core, so their levels are left out of the gap. Our DFT code has no PAW file of Eu, Gd or Yb with 4f in the core, so VASP calculated these cells. The undoped ones are our DFT code's.", "check_against_measurements": "This method missed its check: for six elements, differences between mean shifts were 0.32 V off, where 0.25 was allowed and predicting no change gives 0.44. That supports a large change's direction, and not its size. The other quantities are unchecked. No measured shift was compared for Ga. No measured shift was compared for Yb.", "limits": "There is no silicon channel, gate metal or fixed charge, and the layer was put at the interface by hand. The potentials have no explicit long-range electrostatics. PET-MAD's energies favour large dipoles more than r²SCAN's do, so it probably exaggerates differences between layers. The slab's free faces can set its gap. The melt's height is fixed by an assumed volume for each oxide, which the added thickness mostly repeats.", "note": "This is one small glass. Its step scatters from glass to glass by 0.6 to 1.2 V, depending on the layer, so only the mean of many is a prediction. A state's shares are of its weight inside VASP's PAW spheres, and another division would give other shares.", "zero_of_the_shifts": "The blank only adds HfO₂ to HfO₂, which should shift nothing, yet its vacuum step lies 0.26 ± 0.05 V from that of the stack with no layer, for an unknown cause. So the zero of these shifts is unsure by about that much, and those from the blank were mostly more negative than the measured ones.", "threshold_shift_of_all_cells_V": {"mean": 0.029, "standard_error": 0.077, "cells": 128, "mean_from_the_stack_with_no_layer": 0.294}, "r2SCAN": {"vacuum_step_hafnia_less_silica_eV": -1.475, "slab_gap_eV": 3.879, "highest_filled_state_shares": {"Si": 0.0, "O": 0.92, "Hf": 0.07, "Ga": 0.0, "Yb": 0.01}, "lowest_empty_state_shares": {"Si": 0.0, "O": 0.14, "Hf": 0.83, "Ga": 0.0, "Yb": 0.02}, "threshold_shift_V": -0.13, "largest_force_left_eV_per_angstrom": 0.077, "dopants": {"Ga": {"effective_coordination_number": 4.11, "oxygen_bond_angstrom": 1.887, "share_of_its_oxygens_on_Si": 0.33, "share_of_its_oxygens_on_Hf": 0.58}, "Yb": {"effective_coordination_number": 5.37, "oxygen_bond_angstrom": 2.215, "share_of_its_oxygens_on_Si": 0.5, "share_of_its_oxygens_on_Hf": 0.73}}, "Si_O_Si_bridges": 39, "oxygens_on_one_Si": 18, "O_O_bonds": 0}, "structure_from_the_learned_potentials": {"cell_angstrom": [10.5, 10.5, 29.0], "elements": "Si Si O O Si O O Si O Si Si Si O O O O Si Si O O O O Si O O O O O Si O Si O O O O O Si O Si O Si O O O O O O O O O Si O Si Si Si Si O Si O O O O O Si Si O O O O O O Si O Hf O Hf O O O O O O O O O Hf O Hf Hf O O O O O O Hf Hf O Hf Hf O O O O O O Hf Hf O Hf Hf Hf O O Hf O Hf O O Hf O Hf O O Hf Hf O Hf O O O O O O Hf O O O O Hf O Hf O O Ga Yb O O Ga O Yb Yb O O O O O Yb O O Ga O Ga O", "tags": "01100001000110100010110101011010010101101011100000010111000111101101010122212111112121121221121211112112222111212221222222221211222111221122111111111111111111111111", "positions_angstrom": [[4.136, 7.156, 6.425], [7.808, 8.07, 13.39], [7.617, 2.581, 11.14], [8.192, 3.64, 8.743], [0.783, 10.255, 6.077], [3.46, 0.611, 9.109], [5.888, 6.121, 8.643], [2.724, 6.641, 10.864], [10.328, 5.417, 8.021], [1.398, 2.364, 6.57], [1.23, 7.497, 5.996], [3.25, 4.914, 14.799], [8.439, 8.588, 14.87], [1.045, 3.868, 6.146], [2.862, 2.703, 10.359], [9.166, 0.664, 8.942], [3.33, 0.616, 7.501], [4.938, 7.411, 9.04], [0.39, 1.673, 17.518], [4.761, 0.127, 6.962], [5.183, 9.904, 12.832], [8.574, 4.998, 10.854], [5.347, 4.935, 7.621], [8.73, 7.1, 12.482], [4.253, 4.158, 8.53], [2.348, 4.712, 13.427], [7.31, 9.97, 7.178], [1.578, 6.705, 9.767], [9.421, 6.281, 11.3], [4.71, 5.647, 6.305], [8.612, 3.508, 10.273], [0.608, 2.029, 7.951], [0.932, 1.259, 5.441], [1.074, 0.718, 10.187], [3.703, 7.352, 7.983], [3.293, 5.146, 10.835], [5.804, 9.42, 7.246], [5.256, 3.535, 11.071], [7.761, 3.69, 17.201], [8.168, 1.87, 6.796], [10.47, 1.541, 9.358], [9.794, 10.191, 6.673], [6.054, 8.507, 17.185], [6.104, 1.987, 13.214], [2.474, 7.255, 12.318], [0.265, 6.257, 5.552], [1.03, 7.616, 7.625], [5.348, 8.243, 6.178], [2.071, 10.156, 7.095], [5.714, 8.797, 8.75], [7.937, 3.423, 7.169], [10.067, 2.798, 10.291], [8.584, 0.428, 7.42], [2.632, 1.106, 10.414], [3.96, 3.869, 10.152], [0.801, 5.186, 13.376], [6.418, 3.913, 6.993], [10.377, 4.962, 6.459], [2.784, 7.264, 5.568], [4.234, 7.444, 10.525], [0.602, 6.423, 14.501], [8.682, 1.139, 14.082], [7.122, 4.275, 13.076], [0.256, 6.779, 8.79], [3.756, 0.083, 13.238], [6.402, 7.408, 13.656], [2.973, 2.084, 6.872], [9.633, 7.148, 9.906], [0.846, 8.879, 5.225], [0.296, 5.639, 11.918], [8.918, 4.305, 6.214], [6.441, 3.178, 12.135], [3.5, 0.392, 23.71], [10.12, 7.39, 22.247], [5.986, 2.14, 21.947], [5.945, 5.488, 19.498], [5.984, 5.639, 21.954], [2.221, 7.34, 19.714], [7.261, 10.41, 19.693], [7.299, 4.174, 20.234], [10.13, 3.803, 20.146], [5.879, 2.172, 19.054], [0.735, 9.138, 21.955], [0.651, 9.405, 18.611], [0.733, 5.64, 21.96], [0.279, 5.185, 16.211], [3.146, 9.218, 13.988], [2.207, 2.141, 23.339], [5.839, 8.99, 19.194], [8.749, 3.889, 23.716], [8.71, 2.145, 21.751], [0.395, 9.862, 15.456], [9.826, 0.608, 20.13], [3.463, 2.147, 21.755], [7.498, 7.714, 19.388], [10.12, 3.89, 22.244], [2.702, 9.421, 19.803], [4.574, 4.13, 20.11], [0.602, 2.145, 19.377], [7.564, 2.09, 19.908], [5.985, 9.139, 21.952], [4.43, 3.855, 14.968], [8.439, 2.67, 18.262], [3.461, 9.138, 21.758], [3.498, 3.889, 23.713], [8.707, 5.639, 21.759], [2.206, 5.638, 23.344], [2.8, 5.321, 19.554], [5.093, 7.317, 20.17], [8.945, 9.217, 19.54], [2.206, 9.138, 23.342], [1.394, 8.344, 14.429], [8.749, 0.392, 23.706], [8.747, 7.39, 23.717], [7.455, 9.138, 23.34], [2.162, 0.823, 19.656], [10.123, 0.39, 22.238], [6.308, 3.888, 23.765], [3.458, 5.639, 21.757], [7.457, 2.141, 23.336], [3.498, 7.389, 23.712], [4.873, 0.39, 22.241], [6.31, 0.392, 23.765], [1.058, 3.888, 23.771], [3.923, 2.025, 19.252], [7.455, 5.638, 23.342], [3.715, 1.211, 14.339], [4.977, 2.064, 15.613], [1.06, 0.391, 23.765], [1.057, 7.392, 23.775], [6.307, 7.39, 23.768], [0.268, 9.101, 13.059], [4.571, 0.095, 20.111], [3.835, 6.486, 14.786], [4.869, 3.889, 22.24], [8.709, 9.136, 21.757], [8.775, 9.755, 17.479], [9.072, 4.101, 16.307], [0.735, 2.142, 21.952], [4.87, 7.388, 22.241], [3.861, 8.967, 18.316], [0.829, 7.432, 18.185], [10.004, 7.419, 20.032], [6.852, 2.991, 16.067], [7.379, 9.392, 16.242], [9.035, 5.52, 19.466], [3.035, 0.462, 11.831], [2.294, 3.347, 19.396], [0.008, 10.471, 17.119], [1.937, 7.747, 16.527], [4.505, 7.763, 12.993], [4.101, 7.412, 16.789], [2.192, 4.728, 16.014], [10.354, 4.129, 14.155], [6.362, 0.211, 15.376], [7.194, 5.066, 17.892], [1.136, 5.385, 18.316], [8.388, 3.212, 14.361], [7.872, 9.554, 12.681], [4.234, 5.792, 18.193], [9.58, 10.09, 13.971], [3.986, 1.866, 17.285], [6.795, 0.31, 13.522], [9.758, 6.591, 17.273]]}, "structure_after_r2SCAN": {"cell_angstrom": [10.5, 10.5, 29.0], "elements": "Si Si O O Si O O Si O Si Si Si O O O O Si Si O O O O Si O O O O O Si O Si O O O O O Si O Si O Si O O O O O O O O O Si O Si Si Si Si O Si O O O O O Si Si O O O O O O Si O Hf O Hf O O O O O O O O O Hf O Hf Hf O O O O O O Hf Hf O Hf Hf O O O O O O Hf Hf O Hf Hf Hf O O Hf O Hf O O Hf O Hf O O Hf Hf O Hf O O O O O O Hf O O O O Hf O Hf O O Ga Yb O O Ga O Yb Yb O O O O O Yb O O Ga O Ga O", "tags": "01100001000110100010110101011010010101101011100000010111000111101101010122212111112121121221121211112112222111212221222222221211222111221122111111111111111111111111", "positions_angstrom": [[4.136, 7.156, 6.425], [7.811, 8.129, 13.261], [7.592, 2.599, 11.121], [8.192, 3.64, 8.743], [0.783, 10.255, 6.077], [3.46, 0.611, 9.109], [5.888, 6.121, 8.643], [2.693, 6.677, 10.847], [10.328, 5.417, 8.021], [1.398, 2.364, 6.57], [1.23, 7.497, 5.996], [3.249, 4.971, 14.642], [8.462, 8.684, 14.699], [1.045, 3.868, 6.146], [2.864, 2.7, 10.37], [9.166, 0.664, 8.942], [3.33, 0.616, 7.501], [4.938, 7.411, 9.04], [0.296, 1.91, 17.223], [4.761, 0.127, 6.962], [5.2, 9.944, 12.746], [8.554, 5.01, 10.818], [5.347, 4.935, 7.621], [8.737, 7.116, 12.415], [4.253, 4.158, 8.53], [2.37, 4.745, 13.256], [7.31, 9.97, 7.178], [1.562, 6.792, 9.76], [9.405, 6.299, 11.23], [4.71, 5.647, 6.305], [8.608, 3.512, 10.267], [0.608, 2.029, 7.951], [0.932, 1.259, 5.441], [1.067, 0.716, 10.171], [3.703, 7.352, 7.983], [3.225, 5.178, 10.76], [5.804, 9.42, 7.246], [5.248, 3.638, 11.019], [7.7, 3.917, 16.945], [8.168, 1.87, 6.796], [10.465, 1.543, 9.356], [9.794, 10.191, 6.673], [5.997, 8.673, 16.946], [6.034, 2.056, 13.126], [2.441, 7.332, 12.285], [0.265, 6.257, 5.552], [1.03, 7.616, 7.625], [5.348, 8.243, 6.178], [2.071, 10.156, 7.095], [5.714, 8.797, 8.75], [7.937, 3.423, 7.169], [10.063, 2.801, 10.294], [8.584, 0.428, 7.42], [2.621, 1.103, 10.402], [3.925, 3.892, 10.134], [0.815, 5.178, 13.221], [6.418, 3.913, 6.993], [10.377, 4.962, 6.459], [2.784, 7.264, 5.568], [4.228, 7.452, 10.522], [0.578, 6.457, 14.29], [8.66, 1.187, 13.84], [7.106, 4.353, 12.994], [0.256, 6.779, 8.79], [3.771, 0.099, 13.186], [6.412, 7.464, 13.561], [2.973, 2.084, 6.872], [9.591, 7.173, 9.844], [0.846, 8.879, 5.225], [0.306, 5.649, 11.769], [8.918, 4.305, 6.214], [6.408, 3.251, 12.079], [3.376, 0.67, 23.372], [9.996, 7.668, 21.909], [5.862, 2.418, 21.609], [5.836, 5.762, 19.173], [5.86, 5.917, 21.616], [2.132, 7.595, 19.39], [7.156, 10.682, 19.344], [7.158, 4.444, 19.94], [10.043, 4.095, 19.833], [5.754, 2.477, 18.714], [0.611, 9.416, 21.616], [0.705, 9.648, 18.286], [0.609, 5.919, 21.622], [0.263, 5.324, 16.035], [3.2, 9.226, 13.951], [2.083, 2.419, 23.001], [5.727, 9.256, 18.913], [8.625, 4.167, 23.377], [8.586, 2.423, 21.413], [0.419, 9.984, 15.162], [9.762, 0.831, 19.818], [3.338, 2.425, 21.417], [7.387, 7.987, 19.125], [9.996, 4.168, 21.906], [2.586, 9.688, 19.455], [4.465, 4.412, 19.798], [0.496, 2.406, 19.079], [7.392, 2.374, 19.618], [5.861, 9.417, 21.614], [4.448, 3.933, 14.768], [8.384, 2.942, 18.052], [3.337, 9.416, 21.42], [3.374, 4.167, 23.375], [8.583, 5.917, 21.42], [2.082, 5.917, 23.006], [2.72, 5.583, 19.249], [4.966, 7.583, 19.855], [8.825, 9.488, 19.25], [2.082, 9.416, 23.004], [1.396, 8.359, 14.155], [8.625, 0.67, 23.367], [8.623, 7.668, 23.379], [7.331, 9.416, 23.002], [2.053, 1.1, 19.365], [9.999, 0.668, 21.9], [6.184, 4.166, 23.427], [3.333, 5.917, 21.419], [7.333, 2.419, 22.997], [3.373, 7.667, 23.374], [4.749, 0.668, 21.902], [6.186, 0.67, 23.427], [0.933, 4.166, 23.433], [3.799, 2.291, 18.945], [7.331, 5.916, 23.004], [3.685, 1.256, 14.245], [4.988, 2.16, 15.418], [0.936, 0.669, 23.427], [0.933, 7.67, 23.436], [6.183, 7.668, 23.429], [0.286, 9.137, 12.793], [4.47, 0.377, 19.796], [3.825, 6.539, 14.606], [4.745, 4.167, 21.902], [8.585, 9.414, 21.419], [8.793, 9.932, 17.214], [9.02, 4.314, 16.065], [0.611, 2.42, 21.614], [4.746, 7.666, 21.903], [3.785, 9.242, 18.0], [0.719, 7.661, 17.906], [9.904, 7.699, 19.708], [6.847, 3.105, 15.851], [7.378, 9.51, 16.033], [8.916, 5.788, 19.155], [3.019, 0.419, 11.79], [2.189, 3.608, 19.075], [0.036, 10.68, 16.798], [1.834, 7.85, 16.236], [4.541, 7.806, 12.87], [4.016, 7.674, 16.496], [2.16, 4.793, 15.824], [10.385, 4.111, 13.977], [6.361, 0.342, 15.203], [7.098, 5.297, 17.598], [1.084, 5.633, 18.028], [8.422, 3.263, 14.197], [7.854, 9.576, 12.481], [4.151, 6.06, 17.891], [9.615, 10.159, 13.71], [3.88, 2.015, 17.018], [6.822, 0.391, 13.345], [9.672, 6.734, 17.049]]}, "run_times": ["melt and quench of 2 cells with the learned potential PET-MAD, 64 runs (164 atoms): 2,583 to 5,877 s each on 4 vCPUs (AMD EPYC, Intel Xeon).", "r²SCAN relaxation in VASP, 128 runs (164 atoms): 961 to 6,635 s each on 16 vCPUs (AMD EPYC, Intel Xeon).", "HSE06 single point in VASP, 4 runs (164 atoms): 1,147 to 1,885 s each on 16 vCPUs (AMD EPYC, Intel Xeon)."]}